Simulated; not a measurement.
{"formula": "SiPBr", "space_group": "Pmn2_1", "property": "refractive index and optical absorption", "method": {"name": "r²SCAN+rVV10 by independent particles, moved to HSE06's gap, without excitons, local fields, phonons or spin–orbit coupling", "program": "dft", "known_error": "In our tests on 54 crystals with direct gaps over 1.2 eV, it missed the refractive index measured below the gap by 3% on average, while Abbe numbers were about a quarter too high, and absorption near the edge was often only half the measured."}, "notes": ["Local fields would lower the index and the absorption most for light polarised perpendicular to its layers. In our tests on four layered semiconductors, that index less the one within the layers was 0.2 to 0.6 too high, so a large birefringence may be half the real one, and a small one many times too small or of the wrong sign.", "The onsets share the error of HSE06's gap. In our tests on 150 semiconductors to which it gave 1 to 4 eV, HSE06 missed the measured gap by 0.3 eV on average, and was up to about 1 eV too narrow in ionic ones.", "The remaining notes are on the crystal's structure and ground state.", "The gap in r²SCAN+rVV10 is typically 20 to 30% too narrow, by our tests."], "structure": {"cell": {"a": 3.59, "b": 7.677, "c": 5.268}, "sites": [["Si", "2a", 0, 0.109, 0], ["P", "2a", 0, 0.8669, 0.2403], ["Br", "2a", 0, 0.3599, 0.2118]], "relaxed_in": "r²SCAN+rVV10", "starting_structure": "a calculated one from the Alexandria database"}, "values": {"refractive_index_at_long_wavelengths": 2.43, "electronic_permittivity": 5.91, "refractive_index_at_589_nm": 2.57, "refractive_index_at_589_nm_by_polarisation": {"along a": 2.64, "along b": 2.49, "along c": 2.58}, "birefringence_at_long_wavelengths": 0.096, "birefringence_at_589_nm": 0.151, "abbe_number": 14, "onset_of_direct_absorption_at_1_per_μm_eV": 3.31, "onset_above_band_gap_eV": 0.44, "onset_of_direct_absorption_at_10_per_μm_eV": 3.82, "direct_absorption_at_589_nm_per_μm": 0, "efficiency_of_an_ideal_solar_cell_0.5_μm_thick_by_direct_absorption_percent": 2.3}, "ground_state": {"method": "r²SCAN+rVV10", "program": "dft", "energy_above_hull_meV_per_atom": 13, "magnetic_order": "none"}, "notes_on_the_results": {"notes": ["Every transition is moved up by 0.57 eV, which makes the least direct gap 2.86 eV, as in HSE06. That is also its band gap.", "The transition across r²SCAN+rVV10's least direct gap, at Γ, is forbidden or nearly so: its Kane energy 2|p|²/m is under 0.01 eV. The first transition at that point whose mean Kane energy is 1 eV or more lies 1.51 eV higher.", "Direct absorption that is under 1 per μm, but can still matter in a thick piece, begins at the least direct gap of 2.86 eV.", "Some polarisation reaches 1 per μm at 3.18 eV, and at 3.48 eV all of them do, a spread of 0.29 eV. By axis, it is first reached at 3.18 eV along a, 3.48 eV along b and 3.33 eV along c.", "Up to 10 eV, the mean ε₂, smoothed by 0.1 eV, has peaks of 7.0 at 4.7 eV, 13 at 5.6 eV and 12 at 6.9 eV.", "Sunlight (AM1.5G) offers 2.6 mA/cm² above the band gap of 2.86 eV, of which a film 500 nm thick on a mirror, with no reflection at its front, absorbs 1.0. With only the radiative loss of a perfect absorber with that gap, a film's efficiency would be 2.3%.", "The remaining notes are on the crystal's structure and ground state.", "The crystal's relaxation began in space group P2_1 with 6 atoms in the primitive cell, and ended within 0.03 Å of the higher symmetry of space group Pmn2_1."]}, "run_times": {"this_property": ["HSE06 single point with band energies (6 atoms, 72 k-points, bands at 5 k-points): 16 s on 16 vCPUs (Intel Xeon).", "r²SCAN+rVV10 single point with independent-particle optics (6 atoms, 120 k-points, 60-point k-mesh for the optics, 44 bands, k·p interpolation between the k-points): 25 s on 4 vCPUs (Intel Xeon).", "r²SCAN+rVV10 single point with independent-particle optics (6 atoms, 120 k-points, 1 k-point for the optics, 11 empty bands): 17 s on 4 vCPUs (Intel Xeon).", "Together these used 7.1 vCPU-minutes."]}}